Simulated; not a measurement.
{"property": "capture of carriers at a defect's level", "host": "β-Si₃N₄", "formula": "Si3N4", "space_group": "P6_3/m", "defect": "Mg on a site of Si next to Si on a site of N", "symbol": "Mg_Si–Si_N", "level": "(0/-1)", "lies_on": "site 1 of N's 2 kinds (3 Si at a mean 1.73 Å in the crystal)", "method": "Every value is calculated by DFT, and not measured, in our plane-wave PAW DFT code. Each is under its method's name: the screened hybrid HSE06; DD-r²SCAN, which is r²SCAN with a share of 1/ε∞ = 0.248 of unscreened exact exchange; the middle-range hybrid HISS; or plain r²SCAN, whose gap is too narrow. The cell has 168 sites, on r²SCAN's lattice, with one mean-value k-point and smooth cutoffs centred on 480 eV (HSE06 and HISS) and 510 eV (DD-r²SCAN and r²SCAN). Each charge's start came from a search of many sites, shapes and spins in r²SCAN and HSE06, on an earlier build. HSE06 relaxed those starts. To find two states that a downhill path joins, one charge's structure is then given the other charge and relaxed. Each method relaxed both states at those spins, and followed each along the line through the minima, with closed shells kept unpolarised. Lower electronic states were searched for at both minima's structures, and not at the other points. The points take a looser SCF tolerance than the default, which moved a test's energy by under 0.2 meV. Where the carrier leaves its orbital on the defect, the difference of the two curves is extended as a straight line. Levels have Kumagai and Oba's correction (Phys. Rev. B 89, 195205), and count from that method's own band edges. The ions beyond the cell are added, as a second vibration that a point charge displaces, to the relaxation energies, Huang–Rhys factors, light, barriers and cross-sections. Cross-sections follow Alkauskas, Yan and Van de Walle (Phys. Rev. B 90, 075202), on each method's anharmonic curves. All take HSE06's electron–phonon coupling with the bands within 26 meV of the edge, uncorrected for the cell's charge, and a point charge's Sommerfeld factor at HSE06's harmonic mean mass. That analysis is by our own code. There is no spin–orbit coupling, dispersion term, vibrational entropy or narrowing of the gap by vibrations.", "lab_check": {"result": "This kind missed most of the marks that were set before it was compared with measurements. Only its levels passed. The figures are HSE06's, mostly for Si, Ge and GaN, and no gate oxide or silicon nitride was checked.", "levels": "Passed in HSE06 and DD-r²SCAN, and missed in the other two. 55 of 57 were found, and missed by 0.13 eV on average (10% of the gap), and by up to 0.67. DD-r²SCAN's missed by 0.13, HISS's by 0.18 and r²SCAN's by 0.28. Differences within a host missed by 0.14 eV, which is 90% of their mean size, though those over 0.2 eV had the right sign in 93% of pairs. The only three in oxides (Ga₂O₃ and ZnO) were all about 0.4 eV too shallow (34 to 71% of their depth). HSE06's gaps of GaN and AlN are 8% too narrow, and the other hybrids' 5 to 16% too wide. Oxides' gaps may be further off.", "relaxation_energies": "Missed. 20 were too large by 0.17 eV on average (53% of the measured mean), as an offset and not a factor, and the other hybrids' were larger still. In GaN about 0.07 eV of that comes from how the measured ones are defined. Changes within a host were good to 28%, and those over 0.1 eV had the right sign in 96% of pairs. Ten phonon energies were 37% too low, largely as they leave out the ions beyond the cell.", "light": "Missed. All 16 energies were too low, by 0.45 eV on average (17%; DD-r²SCAN's missed by 12% and HISS's by 11%) and by up to 1.3 in ZnO, though changes over 0.2 eV within a host all had the right sign. Ten widths in GaN were within 11% on average, but their order was unreliable.", "cross_sections": "Missed badly. 30 of 44 got a value. The 16 that release under three times their relaxation energy were off by a median factor of 10, and by up to 10⁵. The other 14 were off by a median factor of about 6,000, and by up to 10¹⁰ or more, nearly all too low, as were all 7 at attractive centres.", "barriers": "Missed. The cross-sections' own had a value for only 11, which missed by 0.02 eV on average, or as much as their size. Of the 16 classical barriers on the curves, 8 were under 0.1 eV, and the rest were 0.12 to 2.3 eV. So a high barrier or a small cross-section here doesn't show that the real capture is slow."}, "known_error": "A random sample, of 69 levels of 25 defects, was repeated in HSE06 in a cell about twice as large, at one k-point. In gaps over 2 eV the levels moved by 0.3% of the gap on average, the relaxation energies by 1.5% of their mean and the barriers by 5% of theirs. In narrower gaps those were 1.3%, 7% and 27%, the last mostly in a few cases. Cross-sections typically moved under twofold, but at worst by over 10⁵ (in Ge). By the later, fuller set of those repeats, about one in nine distances between the minima, and one in seven Huang–Rhys factors, moved by 10% or more. Searching 26 crossings in all coordinates changed their barriers by about 20% of their mean, and lowered 5 by over 0.1 eV. In a small cell, VASP's HSE06 repeated 172 sums of the two relaxation energies to 0.3% of their mean in the wider gaps, and to 0.5% in the narrower. In one more it ended in another electronic state, and was 55% higher. A barrier that rests on an extended curve is rough. Searching 61 defects again, with three times the random moves, found a lower state at 7 of their 183 stable charges (4%).", "definitions": "Q is the mass-weighted distance along the straight line from the higher charge's minimum (x = 0) to the lower's (x = 1). A charge's relaxation energy is its energy at the other's structure above its own minimum. Its phonon energy is from the cell's curvature along Q about that minimum, and its Huang–Rhys factor counts the phonons in its relaxation. A barrier on the curves is the least classical energy at which the two states meet, with the carrier at its band's edge. Tunnelling or a crossing off the line can make a real activation energy far lower, and a repulsive centre's field adds to it. Marcus's is (released − λ)²/4λ, for the mean relaxation energy λ, where the two are within twofold. A capture is inverted if it releases more than the final charge's relaxation energy. Light's energies are vertical ones, between the level and that band's edge. They're given where they lie in the gap and both charges keep the carrier on the defect, and don't show that it glows. A width is at half height, for a Gaussian. It takes one vibration along the line for all those in the cell, and so is narrower than they would give wherever soft and stiff ones both take part. A cross-section is for direct capture by many phonons alone, into one final structure, and is the coefficient over √(3kT/m), with the density-of-states mass. It leaves out capture through excited or hydrogen-like states, other vibrations, Auger capture and light, so a real one can be far larger. The carrier is taken to be in its band, though many oxides trap holes by themselves. A host's atom between the sites, with an empty site beside it, has sometimes just swung aside by about 1 Å, with its bonds whole. A small v is a vacancy.", "notes_with_values_in_HSE06_unless_they_name_another_method": ["Some of these results are doubtful; see the notes after them."], "band_gap_eV": {"HSE06": 5.77, "DD-r²SCAN": 6.95, "HISS": 6.62, "r²SCAN": 4.99}, "level_above_valence_band_eV": {"HSE06": 3.5, "DD-r²SCAN": 4.1, "HISS": 3.97, "r²SCAN": 3.0}, "distance_between_the_minima_u½Å": {"HSE06": 2.92, "DD-r²SCAN": 2.84, "HISS": 2.79, "r²SCAN": 2.94}, "longest_move_of_an_atom_Å": {"HSE06": 0.46, "DD-r²SCAN": 0.46, "HISS": 0.46, "r²SCAN": 0.47}, "part_of_each_relaxation_energy_from_ions_beyond_the_cell_eV": 0.21, "states": [{"charge": 0, "net_spin_μB": 1, "structure_in_HSE06": "One Mg lies between the sites, with 4 N at 1.95 to 2.24 Å. One Si lies 0.68 Å from a 3-fold site of N, with 2 N at 2.05 to 2.39 Å and 2 Si at 2.23 to 2.24 Å. A 4-fold site of Si is empty, 1.48 Å from the Mg and 1.42 Å from the Si. Those two atoms are 2.85 Å apart.", "relaxation_energy_eV": {"HSE06": 1.05, "DD-r²SCAN": 1.09, "HISS": 1.1, "r²SCAN": 1.03}, "phonon_energy_meV": {"HSE06": 30, "DD-r²SCAN": 32, "HISS": 32, "r²SCAN": 30}, "Huang_Rhys_factor": {"HSE06": 30.0, "DD-r²SCAN": 30.0, "HISS": 29.0, "r²SCAN": 29.0}}, {"charge": -1, "net_spin_μB": 0, "structure_in_HSE06": "One Mg lies between the sites, with 4 N at 1.92 to 2.52 Å and 1 Si at 2.49 Å. One Si lies 0.60 Å from a 3-fold site of N, with 2 N at 2.09 to 2.71 Å, 2 Si at 2.18 to 2.20 Å and 1 Mg at 2.49 Å. A 4-fold site of Si is empty, 1.02 Å from the Mg and 1.52 Å from the Si. Those two atoms are 2.49 Å apart.", "relaxation_energy_eV": {"HSE06": 1.02, "DD-r²SCAN": 1.07, "HISS": 1.1, "r²SCAN": 0.98}, "phonon_energy_meV": {"HSE06": 32, "DD-r²SCAN": 34, "HISS": 36, "r²SCAN": 31}, "Huang_Rhys_factor": {"HSE06": 27.0, "DD-r²SCAN": 27.0, "HISS": 27.0, "r²SCAN": 26.0}}], "electron_capture": {"reaction": "Mg_Si–Si_N(0) + e⁻ → Mg_Si–Si_N(-1)", "centre": "neutral", "energy_released_eV": {"HSE06": 2.26, "DD-r²SCAN": 2.85, "HISS": 2.65, "r²SCAN": 1.99}, "Marcus's_barrier_eV": {"HSE06": 0.37, "DD-r²SCAN": 0.73, "HISS": 0.55, "r²SCAN": 0.24}, "emitted_light_eV": {"HSE06": 1.25, "DD-r²SCAN": 1.78, "HISS": 1.55, "r²SCAN": 1.0}, "its_width_at_0_K_eV": {"HSE06": 0.51, "DD-r²SCAN": 0.52, "HISS": 0.53, "r²SCAN": 0.49}, "absorbed_light_that_frees_the_carrier_eV": {"HSE06": 3.31, "DD-r²SCAN": 3.94, "HISS": 3.76, "r²SCAN": 3.01}, "direct_multiphonon_cross_section_at_300_K_cm²": {"HSE06": 7.7e-21, "DD-r²SCAN": 6.6e-24, "HISS": 2e-22, "r²SCAN": 1e-19}, "its_range_among_the_hybrids_in_decades": 3.1, "in_HSE06": {"coupling_eV_per_u½Å": 0.0019, "coupling_taken_at": "Mg_Si–Si_N(-1)", "Sommerfeld_factor_at_300_K": 1.0, "coefficient_at_300_K_cm³_per_s": 1.1e-13, "cross_section_cm²": {"150 K": 3.9e-21, "450 K": 1.8e-20}, "its_activation_energy_near_300_K_eV": 0.04}}, "hole_capture": {"reaction": "Mg_Si–Si_N(-1) + h⁺ → Mg_Si–Si_N(0)", "centre": "attractive", "energy_released_eV": {"HSE06": 3.5, "DD-r²SCAN": 4.1, "HISS": 3.97, "r²SCAN": 3.0}, "barrier_on_the_curves_eV": {"HSE06": "over 2.5", "DD-r²SCAN": "over 2.5", "HISS": "over 2.5"}, "Marcus's_barrier_eV": {"HSE06": 1.48, "DD-r²SCAN": 2.1, "HISS": 1.86, "r²SCAN": 0.99}, "emitted_light_eV": {"HSE06": 2.45, "DD-r²SCAN": 3.01, "HISS": 2.87, "r²SCAN": 1.97}, "its_width_at_0_K_eV": {"HSE06": 0.52, "DD-r²SCAN": 0.53, "HISS": 0.54, "r²SCAN": 0.51}, "absorbed_light_that_frees_the_carrier_eV": {"HSE06": 4.52, "DD-r²SCAN": 5.17, "HISS": 5.07, "r²SCAN": 3.99}, "doubts_on_the_cross_section": "In HSE06 the capture releases over three times its relaxation energy, where one vibration gives far too little, and other routes usually take over. An attractive centre often captures much faster through its hydrogen-like states.", "direct_multiphonon_cross_section_at_300_K_cm²": {"HSE06": "under 1e-24", "DD-r²SCAN": "under 1e-24", "HISS": "under 1e-24", "r²SCAN": 2.3e-22}, "in_HSE06": {"coupling_eV_per_u½Å": 0.011, "coupling_taken_at": "Mg_Si–Si_N(0)", "Sommerfeld_factor_at_300_K": 21.0}}, "agreement_between_methods": {"the_level_lies": {"in the gap's upper half": "HSE06, DD-r²SCAN, HISS and r²SCAN"}, "the_lower_barrier_on_the_curves_is": {"the electron's": "HSE06, DD-r²SCAN, HISS and r²SCAN"}, "the_electron's_capture_is": {"inverted": "HSE06, DD-r²SCAN, HISS and r²SCAN"}, "the_hole's_capture_is": {"inverted": "HSE06, DD-r²SCAN, HISS and r²SCAN"}, "range_of_λ_among_the_hybrids_as_percent_of_its_mean": 6}, "atoms_in_HSE06": {"orbital_that_takes_the_carrier": "By Löwdin's projections at x = 0.5 and one k-point, which can make like atoms differ, it has 58% on Si1 (mostly p), 9% on N1 (mostly p) and 6% on N3 (mostly p), and 2% on the half of the atoms that is furthest from the defect.", "bonds_and_near_distances_that_change_most_Å_from_0_to_-1": ["Mg1–Si1 2.850 → 2.494", "N5–Mg1 2.244 → 2.515", "N1–Mg1 2.010 → 1.941", "Si3–Si1 2.238 → 2.183", "Si4–N1 1.687 → 1.636", "N2–Mg1 1.972 → 1.931"], "columns": "atom | place at x = 0, in Å from the defect's middle | move to x = 1, in Å | moments at x = 0 and 1, in μB", "nearest_atoms": ["Mg1 | 1.28 0.62 -0.20 | -0.38 -0.26 0.05 | 0.03 0.00", "Si1 | -1.25 -0.57 0.37 | -0.12 0.01 -0.03 | 0.44 0.00", "N1 | 0.91 -0.53 1.41 | 0.15 -0.03 0.14 | 0.10 0.00", "N2 | 0.91 -0.54 -1.75 | 0.04 -0.05 -0.08 | 0.02 0.00", "N3 | -0.21 1.88 -0.17 | 0.08 0.11 -0.02 | 0.07 0.00", "N4 | -1.62 -0.69 2.38 | -0.01 -0.02 0.03 | 0.01 0.00", "Si2 | -1.78 -2.68 -0.14 | -0.04 0.02 0.01 | 0.05 0.00", "Si3 | -3.17 0.45 -0.14 | -0.08 -0.02 0.01 | 0.07 0.00", "N5 | 3.13 -0.66 -0.17 | 0.04 -0.05 0.00 | 0.00 0.00", "Si4 | 2.42 -1.28 1.34 | 0.09 -0.01 0.03 | 0.02 0.00"]}, "curves_in_HSE06": {"columns": "x | Q in u½Å | the cell's energy in eV above its own minimum, of Mg_Si–Si_N(0) | of Mg_Si–Si_N(-1). Brackets mark a point that the curve leaves out, as one charge's electrons are changing their state there or before it, and a dash one that wasn't obtained.", "points": ["-1.61 | -4.71 | 2.550 | (4.796)", "-1.18 | -3.44 | 1.392 | (3.525)", "-0.78 | -2.28 | 0.609 | 2.453", "0.00 | 0.00 | 0.000 | 0.812", "0.25 | 0.73 | 0.056 | 0.473", "0.50 | 1.46 | 0.217 | 0.222", "0.75 | 2.19 | 0.477 | 0.060", "1.00 | 2.92 | 0.843 | 0.000", "1.39 | 4.06 | 1.666 | 0.182", "1.69 | 4.95 | 2.573 | 0.637", "1.99 | 5.82 | 3.745 | 1.431", "2.29 | 6.68 | 5.240 | 2.626"]}, "host_crystal": {"primitive_cell_Å": ["0.0000 0.0000 -2.9061", "3.8027 -6.5865 0.0000", "-7.6055 0.0000 0.0000"], "supercell_matrix": [[0, 2, 1], [0, 1, -1], [-4, -1, 0]], "nearest_image_Å": 13.2, "means_over_directions_in_r²SCAN": {"optical_permittivity": 4.02, "static_permittivity": 7.75, "mean_longitudinal_optical_phonon_meV": 130}, "masses_of_one_band_and_valley_in_HSE06": {"electron": {"density_of_states": 0.71, "harmonic_mean": 0.47}, "hole": {"density_of_states": 1.0, "harmonic_mean": 0.96}}}, "notes_on_the_results": {"notes_with_values_in_HSE06_unless_they_name_another_method": ["This Mg_Si–Si_N(0) lies 0.09 eV above the lowest that was found at that charge, which is no longer the defect as it's named. The level between the two charges' lowest states is at 3.59 eV from the valence band's edge.", "In Mg_Si–Si_N(0), Mg has left its site.", "In Mg_Si–Si_N(-1), Mg has left its site."]}, "run_times": ["HSE06 relaxation and search for lower electronic states in our DFT code, 4 runs (168 atoms): 17 to 20 s each on one H100.", "HSE06 in our DFT code: both charges' relaxations, the points of both curves, and the searches for lower electronic states (168 atoms): 141 s on one H100.", "HSE06 relaxation of the perfect supercell, and band edges in the primitive cell, in our DFT code (168 atoms): 27 s on one H200.", "HSE06 electron–phonon couplings with the band edges in our DFT code (168 atoms): 103 s on one H100.", "DD-r²SCAN in our DFT code: both charges' relaxations, the points of both curves, and the searches for lower electronic states (168 atoms): 164 s on one H100.", "DD-r²SCAN relaxation of the perfect supercell, and band edges in the primitive cell, in our DFT code (168 atoms): 17 s on one H200.", "HISS in our DFT code: both charges' relaxations, the points of both curves, and the searches for lower electronic states (168 atoms): 164 s on one H100.", "HISS relaxation of the perfect supercell, and band edges in the primitive cell, in our DFT code (168 atoms): 37 s on one H200.", "r²SCAN in our DFT code: both charges' relaxations, the points of both curves, and the searches for lower electronic states (168 atoms): 570 s on 32 vCPUs (AMD EPYC 9755).", "r²SCAN relaxation of the perfect supercell, and band edges in the primitive cell, in our DFT code (168 atoms): 12 s on 32 vCPUs (AMD EPYC)."]}